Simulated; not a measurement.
{"material": "amorphous Zr₃₅Ta₂₈Nb₂₇Ge₁₀ oxide", "family": "optical oxide films and glasses", "design": {"base": "Zr", "second": "Ge", "second_percent": 10, "third": "Ta", "third_percent": 28, "fourth": "Nb", "fourth_percent": 27}, "nominal_atomic_percent": {"Ge": 3.05, "Nb": 8.24, "O": 69.47, "Ta": 8.55, "Zr": 10.69}, "method": "The learned potential PET-MAD-S 1.6 cooled 6 melts of about 99 atoms (starting temperature 4200 to 4500 K) at 92 to 98 K/ps, with its pressure corrected to DFT's, to 45% of their starting temperature, and then to 300 K in a few ps. r²SCAN+rVV10 then relaxed each glass's atoms and volume at 0 K. Springs kept the hot anions from pairing. So fast a quench leaves more disorder than a real glass has, and the composition may really crystallise or unmix. VASP then calculated the cells in r²SCAN+rVV10 at one k-point, without spin. A cell counts as relaxed if no force is over 0.15 eV/Å. A learned potential proposes how the ions follow a strain or a field, and directions in which it slides are pinned. That can leave one cell's modulus a fifth too high. The moduli are Voigt's averages, an upper bound. Neighbours are counted within 1.32 times the cation's usual distance to its three nearest anions, and their means are over the cations. The mean bond length averages each kind of bond's median. The formation energy is from the elements' crystals and molecules, whose runs had their own cutoff and k-meshes, with no correction. The electrons' responses are plain r²SCAN's. The spectrum is of independent electrons on a finer mesh, with the empty bands raised by HSE06's shift. Tauc's line is fitted where α is 30,000 to 200,000 per cm, and no gap is given where it ends well below the cells' lowest transitions. The index is at 633 nm, from ε∞ in a finite field, with that spectrum's dispersion.", "check_against_measurements": {"summary": "Against measurements on dense films and bulk glasses of oxides and oxynitrides, this method's mean error, and its root-mean-square error in a change, were: density 1% low and 5% (45 cases); Young's modulus 18% low and 21% (29 cases); index 1% high and 3% (34 cases); dielectric constant κ 3% low and 37% (76 cases); Tauc gap 13% low and 23% (31 cases, and 1 with no value). Over amorphous materials of all sorts, they were 1% high and 2% for 50 bond lengths, and 1% high and 13% for 53 coordination numbers. No formation energy or thermal conductivity was compared.", "properties": {"density": {"bar": "met", "least_change_taken_as_resolved": "12%"}, "Young's modulus": {"bar": "missed, with an error in a change of 21% (23% among films), against a bar of 11% and 64% for predicting no change", "least_change_taken_as_resolved": "26%"}, "refractive index": {"bar": "missed, with an error in a change of 4.1% among films, against a bar of 3.5% and 19% for predicting no change", "least_change_taken_as_resolved": "7%"}, "dielectric constant κ": {"bar": "missed, with an error in a change of 37% (45% among films), against a bar of 15% and 90% for predicting no change", "least_change_taken_as_resolved": "57%"}, "Tauc gap": {"bar": "missed, with an error in a change of 23%, against a bar of 9% and 39% for predicting no change", "least_change_taken_as_resolved": "26%"}, "mean bond length": {"bar": "missed, with an error in a change of 2.7% among films, against a bar of 2% and 22% for predicting no change", "least_change_taken_as_resolved": "4%"}, "mean coordination number": {"bar": "missed, with an error in a change of 13% (15% among films), against a bar of 10% and 69% for predicting no change", "least_change_taken_as_resolved": "17%"}}}, "known_limit": "In the comparison with measurements, five of nine films with much La or Zr had a calculated κ of 1.6 to 1.8 times the measured one, though two of LaLuO₃ had a third too little. So a rise in κ that comes from adding either may not be real.", "density_g_per_cm3": {"mean": 5.723, "standard_error": 0.115, "cells": 6}, "youngs_modulus_gpa": {"mean": 99.376, "standard_error": 3.327, "cells": 6}, "refractive_index": {"mean": 2.109, "standard_error": 0.028, "cells": 4}, "static_dielectric_constant": {"mean": 18.57, "standard_error": 1.0, "cells": 4}, "tauc_gap_ev": {"mean": 4.513, "standard_error": 0.04, "cells": 4}, "mean_coordination": {"mean": 5.786, "standard_error": 0.066, "cells": 6}, "mean_bond_length_angstrom": {"mean": 2.015, "standard_error": 0.005, "cells": 6}, "formation_energy_ev_per_atom": {"mean": -3.058, "standard_error": 0.008, "cells": 6}, "reuss_lower_bound_on_youngs_modulus_gpa": 91.301, "neighbours": {"Ge": {"O": {"number": 4.333, "median_distance_angstrom": 1.773}}, "Nb": {"O": {"number": 5.531, "median_distance_angstrom": 1.96}}, "O": {"Ge": {"number": 0.188, "median_distance_angstrom": 1.773}, "Nb": {"number": 0.655, "median_distance_angstrom": 1.96}, "Ta": {"number": 0.7, "median_distance_angstrom": 1.97}, "Zr": {"number": 1.0, "median_distance_angstrom": 2.128}}, "Ta": {"O": {"number": 5.686, "median_distance_angstrom": 1.97}}, "Zr": {"O": {"number": 6.469, "median_distance_angstrom": 2.128}}}, "spectrum": {"note": "Near and below the gap it includes the defect states that so fast a quench leaves.", "photon_energy_ev": [3.5, 4.0, 4.5, 5.0, 5.5, 6.0, 6.5, 7.0, 7.5], "epsilon_2": [0.0, 0.0, 0.028, 0.491, 1.803, 3.768, 4.886, 5.329, 5.253]}, "notes_on_the_results": {"remarks": ["HSE06's highest filled and lowest empty levels at Γ, which may be a defect's, lie 4.41, 4.75, 4.44, 4.68 eV apart in the cells. It puts the six levels on each side of the gap 1.10 eV further apart, on average, than r²SCAN does.", "Tauc's line is fitted to the cells' mean r²SCAN spectrum of independent electrons, raised by that much, where α is 30,000 to 200,000 cm⁻¹. α first reaches 10,000 cm⁻¹ at 4.70 eV and 100,000 cm⁻¹ at 5.25 eV.", "The cells' own indices are 2.151, 2.029, 2.109, 2.144, and those cells' mean density is 5.627 g/cm³."]}, "run_times": ["melt and quench on the learned potential PET-MAD-S 1.6 (with VASP's single points, to correct its pressure), 6 runs (98 to 102 atoms): 5,431 to 7,520 s each on 4 vCPUs (AMD EPYC, Intel Xeon).", "r²SCAN+rVV10 relaxation in VASP, 6 runs (98 to 102 atoms): 598 to 2,929 s each on 16 vCPUs (AMD EPYC, Intel Xeon).", "r²SCAN response to a field in VASP, 4 runs (98 to 102 atoms): 1,475 to 2,967 s each on 16 vCPUs (AMD EPYC, Intel Xeon).", "r²SCAN+rVV10 force constants in VASP, 4 runs (98 to 102 atoms): 800 to 1,332 s each on 16 vCPUs (AMD EPYC, Intel Xeon).", "r²SCAN+rVV10 elastic constants in VASP, 6 runs (98 to 102 atoms): 1,543 to 3,133 s each on 16 vCPUs (AMD EPYC, Intel Xeon).", "HSE06 levels in VASP, 4 runs (98 to 102 atoms): 299 to 340 s each on 16 vCPUs (AMD EPYC, Intel Xeon).", "r²SCAN optical spectrum in VASP, 4 runs (98 to 102 atoms): 615 to 1,963 s each on 16 vCPUs (AMD EPYC, Intel Xeon).", "r²SCAN response to a field in VASP (again, by damped steps, as the Born charges had missed their sum rule) (102 atoms): 6,467 s on 16 vCPUs (AMD EPYC)."]}